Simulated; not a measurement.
{"formula": "Nb2CuSn", "space_group": "P4/mmm", "property": "Bader charges", "method": {"name": "r²SCAN, with Bader's analysis of the density", "program": "our DFT code", "known_error": "In our tests on over 100 crystals, our DFT code's and VASP's mean charges of an element differed by 0.01 e in the median, and by about 0.3 e at most, in perchlorates, where our DFT code's match a calculation with all the electrons."}, "notes": ["A Bader charge is not an oxidation state: in a salt it's usually smaller, and in an alloy it also counts how the atoms share the space.", "Our own script averages the atoms' charges, and gives any maximum of the density on a bond between two like atoms of a non-metal or metalloid to those atoms.", "Electrons between the atoms, as in an electride, count as an atom's unless the density has a maximum there.", "The values leave out spin–orbit coupling."], "values": {"mean_charges_e": {"Nb": 0.56, "Cu": -0.57, "Sn": -0.54}, "mean_basin_volumes_Å3": {"Nb": 16.3, "Cu": 15.1, "Sn": 21.0}}, "structure": {"cell": {"a": 3.954, "c": 4.387}, "sites": [["Nb", "2e", 0, 0.5, 0.5], ["Cu", "1a", 0, 0, 0], ["Sn", "1c", 0.5, 0.5, 0]], "relaxed_in": "r²SCAN", "starting_structure": "a calculated one from the Alexandria database"}, "ground_state": {"method": "r²SCAN", "program": "our DFT code", "energy_above_hull_meV_per_atom": 67, "magnetic_order": "none"}, "run_times": {"this_property": ["Our DFT code, r²SCAN single point with Bader charges (4 atoms, 3,042 k-points): 17 s on 4 vCPUs (AMD EPYC)."]}}